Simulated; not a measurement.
{"material": "amorphous La₀.₈Al₀.₂O₀.₉₁N₀.₃₉ on monolayer WS₂", "family": "amorphous insulators on monolayer channels", "design": {"channel": "WS2", "host": "La", "guest": "Al", "share": 0.2, "nitrogen": 0.3}, "what": "one periodic stack of amorphous La₀.₈Al₀.₂O₀.₉₁N₀.₃₉ and monolayer WS₂, with two interfaces", "formula": "Al9La36W12H8N19O43S24", "method": "A stack is periodic, with one perfect trigonal prismatic sheet of 12 formula units between the two faces of a film of the insulator. The film was melted and quenched alone by the learned potential PET-MAD, with every mass set to 25 u, and four hydrogens on each face, which extra anions balance (two H₂O in an oxide). Restraints kept it within 21 Å, the anions apart, and each hydrogen on an anion near its face. That potential, with D3's dispersion, laid the sheet on the film and set the stack's height. Then r²SCAN+rVV10 relaxed its atoms for up to about eight steps at Γ, and r²SCAN at one other k-point lined up the sheet and the film's middle by the potentials at their atoms. The insulator's edges are medians over 6 cells of the glass alone, which PET-MAD quenched and r²SCAN relaxed. They are from PBE0 with 1/ε∞ of exact exchange, in one snapshot of PET-MAD's zero-point and 300 K vibrations. The sheet is cut from the 2H crystal, as r²SCAN+rVV10 relaxes that. Its edges are the free sheet's in HSE06, each moved as spin–orbit coupling moves r²SCAN's. The code is our DFT code, but for the crystal, the spin–orbit shifts and the glass's ε∞, which are VASP's.", "check_against_measurements": {"summary": "This method failed its check, against 20 barriers for holes by photoemission on MoS₂ and WS₂ of one or more layers. A change of insulator was 1.31 eV off (root mean square), where 0.5 was allowed and predicting no change gives 1.28. The values were 1.0 eV off, and the worst, one each of TiO₂ and ZnO, 2.5 eV. Three changes of channel on silica were 0.95 eV off, against 0.57. Six conduction edges by internal photoemission were from 0.4 eV too low to 1.4 eV too high. These figures are from before hydrogen was tethered to the anions in the melt. The channel's gap, which the barrier for electrons subtracts, is unchecked, as are the density, the permittivity and the bonds.", "properties": {}}, "caveats": ["The barriers rest on the dipoles of the film's faces, which the potential and the assumed amount of hydrogen set, and the standard errors leave that out. The potential feels no long-range field, and nothing keeps a film unpolarised. So a stack's barriers are for the film's middle, between faces whose own can differ by 2 eV. An insulator that is grown on a sheet may meet it quite differently, and its screening of the sheet's gap isn't included.", "A stack has a gap if r²SCAN gives it over 0.3 eV at its one k-point. The others are averaged in, and the mean is unsound if they are the majority.", "By our own rule, a cell is partly crystallised if its cations' strongest Bragg peak is over half a perfect crystal's. Glassy ones have 0.15 to 0.4 of it, and some lie between.", "The hybrid's gaps of these glasses can miss those of real films by about 2 eV either way. Silica's is 9.9 eV against a measured 8.9 (Afanas'ev and Stesmans, 2000).", "The quick quench leaves defects in some films, such as molecules of water, or silicon with under four anions."], "this_stack": {"electron_barrier_ev": null, "hole_barrier_ev": null, "r2scan_gap_at_one_k_point_ev": 0.016}, "mean_of_all_stacks": {"electron_barrier_ev": null, "hole_barrier_ev": null, "percent_with_a_gap": 6.25}, "partly_crystallised": false, "strongest_bragg_peak_of_the_cations": 0.286, "closest_pair_across_without_hydrogen": {"atoms": "S–O", "angstrom": 2.95}, "hydrogens_on_no_anion": 0, "oxygens_with_two_or_more_hydrogens": 0, "quench_ps": 15.0, "structure_from_learned_potential": {"lattice_angstrom": [[10.97, 0.0, 0.0], [-5.485, 9.5, 0.0], [0.0, 0.0, 25.293]], "sites_fractional": [["W", 0.1773, 0.6841, 0.043], ["S", 0.842, 0.3522, 0.9832], ["S", 0.8464, 0.3537, 0.1068], ["W", 0.3429, 0.0168, 0.0447], ["S", 0.0088, 0.6836, 0.9822], ["S", 0.0135, 0.6861, 0.1052], ["W", 0.1782, 0.1842, 0.0433], ["S", 0.8419, 0.8494, 0.9822], ["S", 0.8444, 0.8527, 0.1052], ["W", 0.3435, 0.5179, 0.0438], ["S", 0.0108, 0.185, 0.9811], ["S", 0.0115, 0.1875, 0.1028], ["W", 0.5101, 0.8504, 0.0438], ["S", 0.1777, 0.5179, 0.981], ["S", 0.1768, 0.5184, 0.1053], ["W", 0.5102, 0.352, 0.046], ["S", 0.177, 0.017, 0.982], ["S", 0.176, 0.0177, 0.1059], ["W", 0.6759, 0.6838, 0.0445], ["S", 0.3461, 0.3515, 0.9822], ["S", 0.3412, 0.3508, 0.1065], ["W", 0.8434, 0.018, 0.0431], ["S", 0.5113, 0.6845, 0.9821], ["S", 0.5099, 0.6841, 0.1061], ["W", 0.679, 0.1856, 0.0461], ["S", 0.3445, 0.8526, 0.9817], ["S", 0.3428, 0.8491, 0.1049], ["W", 0.8441, 0.5186, 0.045], ["S", 0.5128, 0.1867, 0.9862], ["S", 0.5097, 0.1831, 0.1078], ["W", 0.0108, 0.8511, 0.0437], ["S", 0.6765, 0.5164, 0.9833], ["S", 0.6779, 0.5188, 0.1072], ["W", 0.0111, 0.3537, 0.0431], ["S", 0.6758, 0.0196, 0.9824], ["S", 0.6771, 0.0161, 0.1062], ["O", 0.9996, 0.8645, 0.3531], ["O", 0.1342, 0.7483, 0.746], ["Al", 0.9063, 0.7013, 0.5194], ["La", 0.9715, 0.0886, 0.3525], ["O", 0.7338, 0.4586, 0.4171], ["La", 0.2377, 0.1987, 0.855], ["La", 0.3276, 0.889, 0.8071], ["O", 0.414, 0.3045, 0.3343], ["O", 0.2207, 0.0504, 0.79], ["La", 0.3258, 0.4886, 0.3264], ["O", 0.1064, 0.2841, 0.8132], ["O", 0.8438, 0.2071, 0.2188], ["La", 0.9789, 0.8735, 0.7745], ["O", 0.1826, 0.122, 0.4003], ["N", 0.2114, 0.344, 0.7022], ["O", 0.585, 0.3372, 0.7211], ["N", 0.5938, 0.6352, 0.3062], ["La", 0.6479, 0.2495, 0.8736], ["O", 0.9425, 0.5646, 0.6603], ["La", 0.6742, 0.5161, 0.2474], ["N", 0.9528, 0.2081, 0.6044], ["N", 0.5534, 0.9171, 0.3068], ["O", 0.2169, 0.8932, 0.4325], ["O", 0.2731, 0.969, 0.3257], ["La", 0.3654, 0.8241, 0.385], ["O", 0.4518, 0.7614, 0.7955], ["O", 0.8842, 0.3044, 0.761], ["La", 0.3196, 0.1445, 0.2624], ["La", 0.9147, 0.5357, 0.7507], ["La", 0.2264, 0.7661, 0.665], ["La", 0.905, 0.4383, 0.5744], ["Al", 0.1692, 0.9586, 0.3799], ["N", 0.0444, 0.8624, 0.552], ["N", 0.8435, 0.5445, 0.3057], ["La", 0.0616, 0.7741, 0.271], ["O", 0.3914, 0.6855, 0.6794], ["O", 0.0985, 0.7535, 0.8505], ["La", 0.2987, 0.5082, 0.7726], ["N", 0.9881, 0.5987, 0.4953], ["La", 0.96, 0.3765, 0.2788], ["N", 0.3989, 0.0174, 0.6861], ["O", 0.9554, 0.3212, 0.4947], ["O", 0.2032, 0.5645, 0.391], ["La", 0.6031, 0.0587, 0.2325], ["O", 0.5617, 0.0693, 0.3975], ["Al", 0.3544, 0.2753, 0.4006], ["N", 0.8287, 0.2196, 0.3493], ["N", 0.1138, 0.2661, 0.2858], ["O", 0.8464, 0.2204, 0.8698], ["O", 0.3499, 0.9622, 0.2189], ["N", 0.1981, 0.2918, 0.5278], ["La", 0.6237, 0.2857, 0.3559], ["La", 0.3207, 0.2029, 0.7176], ["La", 0.7819, 0.6735, 0.3759], ["N", 0.4153, 0.382, 0.7981], ["N", 0.7314, 0.9034, 0.3839], ["La", 0.7397, 0.9767, 0.8504], ["O", 0.7144, 0.2448, 0.6358], ["La", 0.9714, 0.1722, 0.713], ["N", 0.2019, 0.6207, 0.2645], ["Al", 0.9727, 0.3233, 0.823], ["La", 0.1748, 0.0739, 0.5002], ["N", 0.4401, 0.8191, 0.4704], ["La", 0.2899, 0.5233, 0.4827], ["La", 0.483, 0.1767, 0.6093], ["O", 0.7888, 0.7114, 0.4714], ["La", 0.9259, 0.9348, 0.611], ["O", 0.0503, 0.0082, 0.693], ["O", 0.456, 0.2391, 0.443], ["La", 0.9568, 0.4565, 0.426], ["O", 0.3716, 0.4382, 0.4144], ["Al", 0.659, 0.8266, 0.3106], ["N", 0.8238, 0.9689, 0.7743], ["Al", 0.6032, 0.456, 0.7761], ["Al", 0.7596, 0.1169, 0.6145], ["Al", 0.6788, 0.0367, 0.3604], ["O", 0.5113, 0.6162, 0.5223], ["La", 0.5062, 0.7636, 0.5931], ["La", 0.5509, 0.0893, 0.488], ["La", 0.9711, 0.0865, 0.2158], ["O", 0.3837, 0.0838, 0.879], ["O", 0.5776, 0.2501, 0.26], ["N", 0.6973, 0.7554, 0.6342], ["La", 0.631, 0.1468, 0.7261], ["O", 0.1016, 0.9849, 0.2364], ["O", 0.649, 0.2959, 0.5357], ["O", 0.7145, 0.4202, 0.818], ["O", 0.7231, 0.0205, 0.6749], ["O", 0.9771, 0.9744, 0.8637], ["O", 0.0766, 0.511, 0.8227], ["O", 0.3561, 0.0375, 0.5393], ["O", 0.4458, 0.3624, 0.6255], ["O", 0.8755, 0.6971, 0.2088], ["O", 0.9248, 0.035, 0.5101], ["O", 0.5849, 0.0655, 0.8165], ["O", 0.6496, 0.0062, 0.5623], ["Al", 0.0012, 0.2131, 0.5326], ["La", 0.6267, 0.7921, 0.7241], ["La", 0.6003, 0.4592, 0.4968], ["O", 0.7796, 0.5736, 0.5639], ["N", 0.735, 0.6346, 0.7468], ["La", 0.6916, 0.8592, 0.4785], ["La", 0.2549, 0.4132, 0.6156], ["N", 0.2428, 0.6253, 0.5781], ["O", 0.8201, 0.9457, 0.2767], ["La", 0.2157, 0.7847, 0.5187], ["La", 0.6917, 0.5424, 0.6511], ["H", 0.2922, 0.7168, 0.2683], ["H", 0.2113, 0.5997, 0.2255], ["H", 0.8866, 0.7561, 0.1789], ["H", 0.3153, 0.939, 0.1831], ["H", 0.0798, 0.7489, 0.8879], ["H", 0.989, 0.9223, 0.8924], ["H", 0.3598, 0.0426, 0.9137], ["H", 0.0825, 0.5949, 0.8405]]}, "structure_after_r2scan": {"lattice_angstrom": [[10.97, 0.0, 0.0], [-5.485, 9.5, 0.0], [0.0, 0.0, 25.293]], "sites_fractional": [["W", 0.1573, 0.6934, 0.041], ["S", 0.8225, 0.364, 0.98], ["S", 0.8253, 0.3645, 0.1061], ["W", 0.3244, 0.0295, 0.043], ["S", 0.9891, 0.6949, 0.9804], ["S", 0.994, 0.6961, 0.1028], ["W", 0.1601, 0.1951, 0.042], ["S", 0.8195, 0.8578, 0.9814], ["S", 0.8238, 0.8611, 0.1048], ["W", 0.3331, 0.5319, 0.0425], ["S", 0.9915, 0.195, 0.9803], ["S", 0.9924, 0.1973, 0.102], ["W", 0.4917, 0.861, 0.0427], ["S", 0.1596, 0.5256, 0.9804], ["S", 0.1584, 0.527, 0.103], ["W", 0.4908, 0.3639, 0.0441], ["S", 0.1593, 0.0291, 0.9801], ["S", 0.1586, 0.0294, 0.1049], ["W", 0.651, 0.6917, 0.0437], ["S", 0.3268, 0.3617, 0.9802], ["S", 0.3232, 0.3611, 0.1056], ["W", 0.8232, 0.0276, 0.0422], ["S", 0.4937, 0.6983, 0.9791], ["S", 0.4908, 0.6974, 0.1068], ["W", 0.662, 0.1981, 0.044], ["S", 0.3256, 0.8616, 0.9806], ["S", 0.3217, 0.8583, 0.103], ["W", 0.8225, 0.5275, 0.0431], ["S", 0.4943, 0.1993, 0.9833], ["S", 0.4918, 0.1959, 0.106], ["W", 0.9931, 0.8647, 0.0422], ["S", 0.6564, 0.5276, 0.981], ["S", 0.6579, 0.5278, 0.1064], ["W", 0.9852, 0.3607, 0.0417], ["S", 0.6569, 0.0283, 0.9806], ["S", 0.6577, 0.0267, 0.1055], ["O", 0.0074, 0.8624, 0.3566], ["O", 0.1714, 0.6967, 0.7466], ["Al", 0.918, 0.7025, 0.518], ["La", 0.9815, 0.0888, 0.3522], ["O", 0.742, 0.4554, 0.4213], ["La", 0.2293, 0.1781, 0.8563], ["La", 0.3298, 0.8821, 0.7984], ["O", 0.4309, 0.3035, 0.3373], ["O", 0.2028, 0.025, 0.7926], ["La", 0.343, 0.4914, 0.3271], ["O", 0.1024, 0.2629, 0.8121], ["O", 0.8764, 0.2253, 0.2147], ["La", 0.9532, 0.8617, 0.7753], ["O", 0.1926, 0.1249, 0.4004], ["N", 0.223, 0.3387, 0.7011], ["O", 0.5624, 0.3307, 0.7089], ["N", 0.6073, 0.6338, 0.3072], ["La", 0.6355, 0.2344, 0.871], ["O", 0.9593, 0.5836, 0.6659], ["La", 0.6829, 0.509, 0.2511], ["N", 0.9624, 0.2095, 0.6044], ["N", 0.5587, 0.9079, 0.3105], ["O", 0.2331, 0.9058, 0.4369], ["O", 0.2785, 0.9593, 0.3287], ["La", 0.3727, 0.8262, 0.3859], ["O", 0.4724, 0.7557, 0.7976], ["O", 0.9005, 0.3069, 0.7627], ["La", 0.3419, 0.1369, 0.2654], ["La", 0.9324, 0.5367, 0.7573], ["La", 0.222, 0.7518, 0.6634], ["La", 0.9246, 0.4434, 0.5743], ["Al", 0.1778, 0.9599, 0.3827], ["N", 0.0546, 0.8638, 0.5512], ["N", 0.8543, 0.5452, 0.3094], ["La", 0.0596, 0.7685, 0.2755], ["O", 0.3956, 0.6689, 0.6702], ["O", 0.0409, 0.7188, 0.8341], ["La", 0.2999, 0.4947, 0.7752], ["N", 0.0085, 0.6093, 0.4931], ["La", 0.9775, 0.3828, 0.2802], ["N", 0.3966, 0.9984, 0.7034], ["O", 0.9695, 0.3269, 0.4949], ["O", 0.215, 0.5678, 0.3881], ["La", 0.6425, 0.0656, 0.239], ["O", 0.5792, 0.0674, 0.4016], ["Al", 0.3654, 0.2767, 0.4027], ["N", 0.8336, 0.2105, 0.3442], ["N", 0.1302, 0.2691, 0.285], ["O", 0.8314, 0.2013, 0.8702], ["O", 0.4077, 0.9981, 0.2112], ["N", 0.2105, 0.2955, 0.5292], ["La", 0.6395, 0.2847, 0.3595], ["La", 0.3033, 0.1693, 0.7214], ["La", 0.7858, 0.6694, 0.3804], ["N", 0.4105, 0.3579, 0.8005], ["N", 0.7467, 0.9014, 0.3833], ["La", 0.7073, 0.9447, 0.8475], ["O", 0.7343, 0.2574, 0.6379], ["La", 0.9755, 0.1718, 0.7113], ["N", 0.2105, 0.6306, 0.2639], ["Al", 0.9691, 0.3011, 0.8266], ["La", 0.1941, 0.0823, 0.5022], ["N", 0.4426, 0.8171, 0.4742], ["La", 0.2934, 0.5272, 0.4816], ["La", 0.5046, 0.1988, 0.6141], ["O", 0.7948, 0.7141, 0.4745], ["La", 0.9349, 0.9397, 0.6075], ["O", 0.0468, 0.9991, 0.6941], ["O", 0.4543, 0.2365, 0.45], ["La", 0.9672, 0.4634, 0.4263], ["O", 0.3784, 0.4386, 0.4148], ["Al", 0.6716, 0.8252, 0.3102], ["N", 0.8115, 0.9651, 0.7738], ["Al", 0.5927, 0.4388, 0.7697], ["Al", 0.77, 0.1238, 0.6148], ["Al", 0.6878, 0.0301, 0.362], ["O", 0.514, 0.6209, 0.5213], ["La", 0.5186, 0.7702, 0.5884], ["La", 0.5555, 0.0931, 0.4915], ["La", 0.002, 0.1017, 0.2161], ["O", 0.376, 0.0642, 0.8799], ["O", 0.6012, 0.2511, 0.2642], ["N", 0.7101, 0.7648, 0.6291], ["La", 0.6425, 0.1607, 0.7295], ["O", 0.1208, 0.9833, 0.2369], ["O", 0.6585, 0.2942, 0.54], ["O", 0.6974, 0.375, 0.803], ["O", 0.7258, 0.0257, 0.6744], ["O", 0.9568, 0.9567, 0.8667], ["O", 0.0845, 0.4854, 0.8376], ["O", 0.3671, 0.0422, 0.5487], ["O", 0.4889, 0.3959, 0.6021], ["O", 0.8801, 0.6908, 0.2088], ["O", 0.9387, 0.0411, 0.509], ["O", 0.5754, 0.0547, 0.8147], ["O", 0.6627, 0.0146, 0.5623], ["Al", 0.0136, 0.2177, 0.533], ["La", 0.6219, 0.7942, 0.7184], ["La", 0.5963, 0.4578, 0.5072], ["O", 0.8007, 0.576, 0.5639], ["N", 0.727, 0.6242, 0.7478], ["La", 0.7061, 0.8666, 0.4779], ["La", 0.2746, 0.4205, 0.6165], ["N", 0.2292, 0.6088, 0.576], ["O", 0.8233, 0.9515, 0.2711], ["La", 0.2288, 0.7905, 0.5225], ["La", 0.7129, 0.5553, 0.6514], ["H", 0.3046, 0.7211, 0.2711], ["H", 0.2224, 0.6136, 0.2248], ["H", 0.8857, 0.7634, 0.186], ["H", 0.34, 0.918, 0.1913], ["H", 0.0118, 0.7254, 0.8695], ["H", 0.9617, 0.903, 0.8959], ["H", 0.3441, 0.008, 0.9115], ["H", 0.0737, 0.563, 0.8504]]}, "definitions": "The barrier for holes is the channel's valence edge less the insulator's, and that for electrons is the insulator's conduction edge less the channel's. By our own rule, the glass's valence edge passes over one filled level for every 20 anions, which in oxides usually puts it 0.2 to 0.7 eV under the highest, and with nitrogen can put it further. Its conduction edge passes over up to as many empty levels that are spread over fewer than ten atoms.", "notes_on_the_results": {"why_null": "Most of this design's stacks have no gap, so charge can cross their interfaces and pin the line-up. The mean barriers are left null, as are those of each stack with no gap."}, "run_times": ["r²SCAN and HSE06 on the channel in our DFT code, 2 runs (3 to 12 atoms): 22 to 28 s each on 16 vCPUs (AMD EPYC, Intel Xeon).", "melt, quench and vibrations of the glass with PET-MAD, 6 runs (92 atoms): 1,746 to 2,002 s each on 4 vCPUs (AMD EPYC).", "r²SCAN relaxation of the glass in our DFT code, 6 runs (92 atoms): 247 to 709 s each on 16 vCPUs (AMD EPYC, Intel Xeon).", "levels of the glass in our DFT code, once with HSE06 and twice with dielectric-dependent PBE0, 6 runs (92 atoms): 242 to 425 s each on 16 vCPUs (AMD EPYC).", "melt and quench of the film with PET-MAD, 16 runs (115 atoms): 1,530 to 2,993 s each on 4 vCPUs (AMD EPYC).", "relaxation of the sheet on the film with PET-MAD and D3, 16 runs (151 atoms): 333 to 704 s each on 4 vCPUs (AMD EPYC).", "r²SCAN+rVV10 relaxation of the stack in our DFT code, 16 runs (151 atoms): 85 to 222 s each on 16 vCPUs (AMD EPYC)."]}